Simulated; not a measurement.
{"formula": "CuO", "space_group": "P4_2/mmc", "property": "altermagnetism and spin splitting", "method": {"name": "r²SCAN", "program": "dft", "known_error": "Its classing of a given order agreed with a second analysis for all 137 antiferromagnets in our tests, so it is as sure as the calculated order and structure."}, "notes": ["These values belong to the calculated collinear order, which may well not be the real one, and another order would have others.", "The remaining notes are on the crystal's structure and ground state.", "r²SCAN binds monovalent Cu in oxides too weakly against divalent Cu and the metal, by about 0.1 eV for each Cu atom in our test against measurement. So it makes Cu₂O unstable against CuO and Cu, though the real one is stable.", "r²SCAN can choose the wrong magnetic order, or give one to a crystal that really has none."], "caution": "The crystal's structure or ground state is in some doubt; see the notes after the results.", "structure": {"cell": {"a": 2.894, "c": 5.141}, "sites": [["Cu", "2c", 0, 0.5, 0], ["O", "2e", 0, 0, 0.25]], "relaxed_in": "r²SCAN", "starting_structure": "a calculated one from the Alexandria database"}, "values": {"is_altermagnet": false, "largest_spin_moment_within_a_sphere_μB": 0.58, "best_other_order_less_best_altermagnet_meV_per_magnetic_atom": -16}, "measured": ["Measured on CuO (C2/c): ordered moment 0.65 μB (for Cu).", "Measured on CuO (C2/c): ordered moment 0.64 μB (for Cu).", "Measured on CuO (monoclinic, C2/c): ordered moment 0.6 μB (for Cu)."], "ground_state": {"method": "r²SCAN", "program": "dft", "energy_above_hull_meV_per_atom": 9, "magnetic_order": "antiferromagnetic"}, "notes_on_the_results": {"notes": ["In the calculated order, spins are opposed in all of the Cu–Cu pairs at 2.89 Å and in half at 3.29 Å. The real crystal's pattern can be another.", "It isn't an altermagnet, since a translation takes one spin's atoms to the other's, which makes the two spins' bands the same at every k-point. Of the orders that were searched, the best altermagnet lies 16 meV per Cu higher. That compares the best order of each sort on the structure and k-points of the search's rougher runs, and so leaves out what each gains by relaxing.", "The remaining notes are on the crystal's structure and ground state.", "The crystal's relaxation began in space group Cccm with 4 atoms in the primitive cell, and ended within 0.03 Å of the higher symmetry of space group P4_2/mmc.", "The crystal lies 9 meV per atom above another structure of this formula, one from the Materials Project in space group C2/c. That structure was calculated in its measured magnetic order, which our search of orders doesn't reach.", "Without a U, the gap in r²SCAN of a compound with moments on an open d shell can be several times too narrow."]}}